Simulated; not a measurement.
{"formula": "MgFeP", "space_group": "P4/nmm", "property": "relaxed structure and formation energy", "method": {"name": "r²SCAN", "program": "dft", "known_error": "On magnetic metals in our tests, it missed measured formation enthalpies by 0.08 eV per atom and volumes by 2% on average. Its competing phases and elements may have used any of our builds. Put on one zero, their energies agreed within 0.13 meV per atom in nine of ten, but about one magnetic run in fifty ended in another state."}, "notes": ["A learned potential took the relaxation's first steps, and DFT finished it. No distortion of lower symmetry was looked for, except any that an order of spins or orbitals brings, so the crystal may be unstable against one.", "The hull is built from a list of measured and predicted phases of these elements, in the same method. Most of those were relaxed by a learned potential and then loosely by DFT, which in a few left the potential's cell as it was.", "In our tests the cohesive energies of 22 transition metals missed by 0.4 eV per atom on average, and a compound carries its elements' errors in proportion.", "The formation energy is relative to hcp Mg, ferromagnetic bcc Fe and black P (measured enthalpies usually start from red P or else from white P, which lies higher).", "Our list of phases has no other structure of this formula, so none was compared.", "r²SCAN puts the magnetic metals Cr, Fe and Co too low in energy beside many of their compounds, so one that has been made can seem unstable, most of all where that element is among its competing phases. In our tests, the formation energies of CoSb, Co₂P, Zr₂Co, HfCo₂, FeGe, FeSi and Cr₃Si lay about 0.1 to 0.2 eV per atom above measured ones, but those of Pt's alloys with Cr or Fe (CrPt₃, FePt, FePt₃ and Fe₃Pt) lay about as far below.", "In square sheets of Fe in tetrahedra, r²SCAN gives moments that are too large, and often a gap. Real crystals with such sheets are mostly metals, with smaller moments or, as in FeSe and LiFeAs, no magnetic order.", "r²SCAN can give a metal moments that are too large, or that the real one lacks, and can choose the wrong order."], "caution": "Some of these results are doubtful; see the notes after them.", "structure": {"origin_choice": 2, "cell": {"a": 3.731, "c": 6.369}, "sites": [["Mg", "2c", 0.25, 0.25, 0.34], ["Fe", "2a", 0.75, 0.25, 0], ["P", "2c", 0.25, 0.25, 0.7498]], "relaxed_in": "r²SCAN", "before_relaxation": {"source": "a calculated one from the Open Quantum Materials Database", "space_group": "P4/nmm", "origin_choice": 2, "cell": {"a": 3.783, "c": 5.8}, "sites": [["Mg", "2c", 0.25, 0.25, 0.3346], ["Fe", "2a", 0.75, 0.25, 0], ["P", "2c", 0.25, 0.25, 0.7907]]}}, "values": {"formation_energy_eV_per_atom": -0.528, "energy_above_hull_meV_per_atom": 47, "cohesive_energy_eV_per_atom": 3.78, "band_gap_eV": 0.0, "states_at_fermi_level_per_eV_per_atom": 0.03, "unenhanced_sommerfeld_coefficient_mJ_per_K2_per_mol_of_atoms": 0.08, "density_g_per_cm3": 4.16, "volume_Å3_per_atom": 14.78, "magnetic_order": "antiferromagnetic", "kind_of_order_is_decided_in_this_method": true, "net_moment_μB_per_formula_unit": 0.0, "dimensions_of_bonding": 3, "is_polar": false, "nearest_neighbours_Å": {"Fe–P": 2.45, "Mg–P": 2.61}, "neighbours": {"Mg": "5 P (1 at 2.61 and 4 at 2.70 Å) and 4 Fe at 2.86 Å", "Fe": "4 P at 2.45 Å, 4 Fe at 2.64 Å and 4 Mg at 2.86 Å [FeP₄ tetrahedron, angles 99 to 115°]", "P": "4 Fe at 2.45 Å and 5 Mg (1 at 2.61 and 4 at 2.70 Å)"}, "shortest_distances_of_other_pairs_Å": {"Mg–Mg": 3.33}, "lowest_mixture_of_other_formulas": [{"formula": "Mg3P2", "space_group": "Ia-3", "share_of_atoms": 0.556, "formation_energy_eV_per_atom": -0.824, "structure_is_from": "the Materials Project"}, {"formula": "Fe3P", "space_group": "I-4", "share_of_atoms": 0.444, "formation_energy_eV_per_atom": -0.264, "structure_is_from": "the Materials Project"}], "energy_above_that_mixture_meV_per_atom": 47}, "notes_on_the_results": {"notes": ["The states at the Fermi level are averaged over about 0.1 eV. Its bands overlap so little that this average may be what gives it most of them, so they and the Sommerfeld coefficient are only rough.", "Through its 5 P, Mg shares edges with 8 Mg and 4 Fe, and corners with 4 Mg (Mg–P–Mg 156°) and 12 Fe. Through its 4 P, Fe shares edges with 4 Mg and 4 Fe, and corners with 12 Mg and 4 Fe (Fe–P–Fe 99°).", "Any gap is under 0.05 eV, as the valence and conduction bands touch or nearly do. They are at most 0.01 eV apart."]}, "run_times": {"relaxation_and_ground_state": ["The learned potential PET-OMat, first guess at the structure, which DFT may not use (6 atoms): 12 s on 4 vCPUs (AMD EPYC).", "r²SCAN single point, 14 runs: from 6 s (6 atoms, 486 k-points, light settings) to 17 s (6 atoms, 968 k-points, spin-polarised) on 4 vCPUs (AMD EPYC), summing to 2.8 min.", "r²SCAN single point, 8 runs (spin-polarised): from 6 s (12 atoms, 256 k-points, light settings) to 32 s (24 atoms, 252 k-points) on 16 vCPUs (AMD EPYC), summing to 1.8 min.", "r²SCAN relaxation, 5 runs (spin-polarised): from 11 s (6 atoms, 490 k-points, 7 steps) to 24 s (24 atoms, 108 k-points, 6 steps) on 16 vCPUs (AMD EPYC), summing to 71 s.", "r²SCAN relaxation, 3 runs (6 atoms): from 9 s (490 k-points, 4 steps) to 14 s (392 k-points, spin-polarised, 3 steps) on 4 vCPUs (AMD EPYC), summing to 36 s.", "r²SCAN single point with band energies, 2 runs (12 atoms, 196 k-points, spin-polarised): 12 s (bands at 87 k-points) and 16 s (bands at 407 k-points) on 16 vCPUs (AMD EPYC).", "r²SCAN single point with band energies, 2 runs (12 atoms, 196 k-points, spin-polarised): 12 s (bands at 17 k-points) and 16 s (bands at 22 k-points) on 4 vCPUs (AMD EPYC).", "Together these used 71 vCPU-minutes."]}}